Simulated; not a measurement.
{"formula": "Na3Tl3CoF8", "space_group": "R-3m", "property": "refractive index and optical absorption", "method": {"name": "r²SCAN+U by independent particles, moved to HSE06's gap, without excitons, local fields, phonons or spin–orbit coupling", "program": "dft", "known_error": "We have no test on magnets, and in our tests on 54 other crystals with direct gaps over 1.2 eV, it missed the refractive index measured below the gap by 3% on average."}, "notes": ["In a magnet one shift for all transitions is crude, and those within an ion's own shell, which colour many such crystals, are missing. If p, d or f levels of Tl form a band edge, spin–orbit coupling mixes them, which can brighten a weak or forbidden transition, though not one that parity forbids, and can shrink the spread between polarisations.", "Spin–orbit coupling, which is left out, narrows the band gap by an estimated 0.16 eV, and may move the onsets by as much.", "The onsets share the error of HSE06's gap. In our tests on 44 magnetic insulators of 3d metals, HSE06 missed the measured gap, mostly an edge of absorption, by 0.7 eV on average, and was usually too wide.", "The remaining notes are on the crystal's structure and ground state.", "In our tests on five chlorides and bromides, the gap in r²SCAN with a U was up to 1.5 eV too narrow. We have tested no fluoride, whose gap may be several eV too narrow.", "With spin–orbit coupling a gap in r²SCAN+U is usually too narrow, so it needn't be nearer the real one than the gap without.", "r²SCAN+U can choose the wrong magnetic order, or give one to a crystal that really has none."], "caution": "Some of these results are doubtful; see the notes after them.", "values": {"refractive_index_at_long_wavelengths": 1.81, "electronic_permittivity": 3.26, "refractive_index_at_589_nm": 1.89, "refractive_index_at_589_nm_by_polarisation": {"across c": 1.95, "along c": 1.75}, "birefringence_at_long_wavelengths": 0.135, "birefringence_at_589_nm": 0.201, "abbe_number": null, "onset_of_direct_absorption_at_1_per_μm_eV": 3.24, "onset_above_band_gap_eV": 0.75, "onset_of_direct_absorption_at_10_per_μm_eV": 3.66, "direct_absorption_at_589_nm_per_μm": 0, "efficiency_of_an_ideal_solar_cell_0.5_μm_thick_by_direct_absorption_percent": 4.1}, "structure": {"cell": {"a": 6.77, "c": 18.831}, "sites": [["Na", "9d", 0.5, 0, 0.5], ["Tl", "9e", 0.5, 0, 0], ["Co", "3b", 0, 0, 0.5], ["F", "6c", 0, 0, 0.2309], ["F", "18h", 0.1484, 0.8516, 0.5595]], "relaxed_in": "r²SCAN+U (U = 2.3 eV on Co)", "starting_structure": "a calculated one from the Alexandria database"}, "ground_state": {"method": "r²SCAN+U", "program": "dft", "energy_above_hull_meV_per_atom": 55, "magnetic_order": "ferromagnetic", "kind_of_order_is_decided_in_this_method": false}, "notes_on_the_results": {"notes": ["Those differ slightly, which adds to the error of any difference between the runs, and can by itself fail a check.", "Every transition is moved up by 0.47 eV, which makes the least direct gap 2.52 eV, as in HSE06. The band gap in HSE06 is 2.49 eV, and without a phonon or the flip of a spin nothing is absorbed between the two.", "The transition across r²SCAN+U's least direct gap, at Γ, is weak: its Kane energy 2|p|²/m is 0.17 eV, as a mean over polarisations (0.26 across c and 0.00 along c). That is summed over the 2 transitions within about 0.03 eV of the lowest. The first transition at that point whose mean Kane energy is 1 eV or more lies 0.74 eV higher.", "Direct absorption that is under 1 per μm, but can still matter in a thick piece, begins at the least direct gap of 2.52 eV.", "Some polarisation reaches 1 per μm at 3.22 eV, and at 4.16 eV all of them do, a spread of 0.94 eV. By axis, it is first reached at 3.22 eV across c and 4.16 eV along c.", "Up to 10 eV, the mean ε₂, smoothed by 0.1 eV, has peaks of 3.5 at 4.2 eV and 3.7 at 8.8 eV.", "The mean index rises by 0.0803 from 656 to 486 nm, for an Abbe number of 11.0, which doesn't count, since the crystal absorbs at or near those wavelengths.", "Sunlight (AM1.5G) offers 6.3 mA/cm² above the band gap of 2.49 eV, of which a film 500 nm thick on a mirror, with no reflection at its front, absorbs 2.0. With only the radiative loss of a perfect absorber with that gap, a film's efficiency would be 4.1%.", "The remaining notes are on the crystal's structure and ground state.", "The magnetic order is undecided, since the lowest states are too close to rank with confidence."]}, "run_times": {"this_property": ["HSE06 single point with band energies (15 atoms, 3×3×3 k-mesh, bands at 3 k-points, spin-polarised): 2.0 min on 16 vCPUs (Intel Xeon).", "PBEsol+U single point (15 atoms, 16 k-points, spin-polarised): 14 s on 4 vCPUs (Intel Xeon).", "PBEsol+U search for the lowest filling of the orbitals (15 atoms, 16 k-points, spin-polarised, light settings): 97 s on 4 vCPUs (Intel Xeon).", "PBEsol+U single point, 5 runs (15 atoms, 16 k-points, spin-polarised): 9 to 18 s each on 4 vCPUs (Intel Xeon), summing to 72 s.", "HSE06 single point with band energies (15 atoms, 3×3×3 k-mesh, bands at 3 k-points, spin-polarised): 61 s on 16 vCPUs (Intel Xeon).", "r²SCAN+U single point with independent-particle optics (15 atoms, 200 k-points, 127 bands, k·p interpolation between the k-points, spin-polarised): 49 s on 16 vCPUs (AMD EPYC).", "r²SCAN+U single point with independent-particle optics (15 atoms, 200 k-points, 1 k-point for the optics, 28 empty bands, spin-polarised): 30 s on 16 vCPUs (Intel Xeon).", "Together these used 81 vCPU-minutes."]}}